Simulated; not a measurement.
{"formula": "RuRh8", "space_group": "I4/mmm", "property": "optical response and colour of a metal", "method": {"name": "r²SCAN", "program": "dft", "known_error": "In our tests on 21 metals, its reflectance near 633 nm missed the measured one by 4 percentage points in the median, but by 19 to 28 in copper, TiN and AuAl₂, and in an earlier test by 38 in VN."}, "notes": ["The spectrum is that of independent particles, without local fields or spin–orbit coupling. The free electrons' damping isn't calculated, but taken as 0.1 eV. The transitions between bands are smeared by 0.1 eV, and their lifetimes, which would smooth peaks and dips, are left out.", "A reflectance is a flat surface's at normal incidence, and the colour is that of its mirror reflection in daylight. They and ε are means over polarisations. The film is free-standing and has that mean ε, and the sunlight is AM1.5G. The sphere is far smaller than the wavelength, and a value for a range is a mean over photon energy. The dip is the lowest clear local minimum from 390 to 750 nm, and its place is only rough.", "The lowest plasmon is taken as the first energy at which ε₁ rises through zero with an ε₂ under 2, or under 5 if that zero is sharp. The strongest peak of energy loss can lie far higher. Over 8 eV ε₁ often grazes zero, so the plasmon can be many eV wide, and another zero could have counted. Its energy hasn't been tested against measurement."], "structure": {"cell": {"a": 8.059, "c": 3.794}, "sites": [["Ru", "2a", 0, 0, 0], ["Rh", "8h", 0.336, 0.336, 0], ["Rh", "8i", 0.3314, 0, 0]], "relaxed_in": "r²SCAN", "starting_structure": "a calculated one from the Alexandria database"}, "values": {"unscreened_plasma_energy_of_free_electrons_eV": 6.69, "polarisation_of_plasmon_and_onset": "none, as they are those of the mean ε", "lowest_plasmon_eV": 9.34, "interband_onset_eV": null, "reflectance_percent": {"450 nm": 78, "550 nm": 82, "633 nm": 83, "650 nm": 83}, "permittivity_at_633_nm": {"ε1": -41, "ε2": 36}, "dip_in_reflectance": {"wavelength_nm": 410, "reflectance_percent": 75}, "interband_ε2": {"0.5 eV": 239, "0.75 eV": 104, "1 eV": 70, "1.25 eV": 58, "1.5 eV": 52, "2 eV": 33, "3 eV": 18, "5 eV": 4.0}, "plasmonic_quality_−ε1/ε2_at_633_nm": 1.1, "colour_CIELAB": {"L*": 93, "a*": -1, "b*": 3, "C*": 3}, "sunlight_absorbed_by_an_opaque_piece_percent": 16, "daylight_through_a_10_nm_film_percent": 9, "width_of_hyperbolic_range_eV": 0.0, "absorption_of_a_small_sphere_in_water_um2_per_um3": {"400 to 700 nm": 6.0, "700 to 1350 nm": 1.4}, "mean_interband_ε2_from_800_to_2500_nm": 88}, "ground_state": {"method": "r²SCAN", "program": "dft", "energy_above_hull_meV_per_atom": 0, "magnetic_order": "none"}, "notes_on_the_results": {"notes": ["With the transitions between bands, the lowest plasmon lies at 9.34 eV, where the mean ε₁ rises through zero and ε₂, with the free electrons' part, is 1.1.", "The mean ε₂ of the transitions between bands is already over 1 at 0.3 eV, the lowest energy that is looked at, so no onset is given. A clear window, in which it stays under 1 just above the plasmon, is looked for only where the plasmon lies under 5 eV.", "The absorption of a small sphere of it in water has no strong, clear peak between 0.5 and 5 eV, but rises to 72 μm² per μm³ by 5 eV. The sphere's plasmon needs ε₁ near −3.5 and a small ε₂."]}, "run_times": {"this_property": ["r²SCAN single point with independent-particle optics (9 atoms, 648 k-points, 84 empty bands): 16 min on 4 vCPUs (AMD EPYC)."]}}